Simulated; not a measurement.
{"formula": "Sr2SBr2", "space_group": "P-3m1", "property": "refractive index and optical absorption", "method": {"name": "r²SCAN+rVV10 by independent particles, moved to HSE06's gap, without excitons, local fields, phonons or spin–orbit coupling", "program": "dft", "known_error": "In our tests on 54 crystals with direct gaps over 1.2 eV, it missed the refractive index measured below the gap by 3% on average, while Abbe numbers were about a quarter too high, and absorption near the edge was often only half the measured."}, "notes": ["Local fields would lower the index and the absorption most for light polarised perpendicular to its layers. In our tests on four layered semiconductors, that index less the one within the layers was 0.2 to 0.6 too high, so a large birefringence may be half the real one, and a small one many times too small or of the wrong sign.", "The remaining notes are on the crystal's structure and ground state.", "The gap in r²SCAN+rVV10 is typically 20 to 30% too narrow, by our tests."], "caution": "Some of these results are doubtful; see the notes after them.", "structure": {"cell": {"a": 4.389, "c": 9.689}, "sites": [["Sr", "2d", "1/3", "2/3", 0.1756], ["S", "1a", 0, 0, 0], ["Br", "2d", "1/3", "2/3", 0.6556]], "relaxed_in": "r²SCAN+rVV10", "starting_structure": "a calculated one from the Alexandria database"}, "values": {"refractive_index_at_long_wavelengths": 1.86, "electronic_permittivity": 3.45, "refractive_index_at_589_nm": 1.9, "refractive_index_at_589_nm_by_polarisation": {"across c": 1.91, "along c": 1.89}, "birefringence_at_long_wavelengths": 0.021, "birefringence_at_589_nm": 0.024, "abbe_number": 27, "onset_of_direct_absorption_at_1_per_μm_eV": 5.0, "onset_above_band_gap_eV": 0.45, "onset_of_direct_absorption_at_10_per_μm_eV": 5.14, "direct_absorption_at_589_nm_per_μm": 0, "efficiency_of_an_ideal_solar_cell_0.5_μm_thick_by_direct_absorption_percent": 0.0}, "ground_state": {"method": "r²SCAN+rVV10", "program": "dft", "energy_above_hull_meV_per_atom": 49, "magnetic_order": "none"}, "notes_on_the_results": {"notes": ["Every transition is moved up by 0.68 eV, which makes the least direct gap 5.00 eV, as in HSE06. The band gap in HSE06 is 4.55 eV, and without phonons nothing is absorbed between the two.", "The transition across r²SCAN+rVV10's least direct gap, at M, is allowed: its Kane energy 2|p|²/m is 1.38 eV, as a mean over polarisations (0.72 across c and 2.7 along c). Another strong transition lies only 0.09 eV higher, and isn't counted.", "The polarisations' onsets lie close together: their spread, from where one reaches 1 per μm to where all do, is 0.02 eV.", "Up to 12 eV, the mean ε₂, smoothed by 0.1 eV, has peaks of 3.4 at 5.8 eV and 5.8 at 8.9 eV.", "Spin–orbit coupling, which is left out, narrows the band gap by 0.06 eV, and may move the onsets by as much.", "The onsets share the error of HSE06's gap. In our tests on crystals other than halides to which it gave 4 to 6 eV, HSE06 missed 14 measured band gaps by 0.4 eV on average, nearly always too narrow, and 28 edges of absorption by as much, either way.", "The remaining notes are on the crystal's structure and ground state.", "The crystal's relaxation began in space group C2/m with 5 atoms in the primitive cell, and ended within 0.03 Å of the higher symmetry of space group P-3m1."]}, "run_times": {"this_property": ["HSE06 single point with band energies (5 atoms, 30 k-points, bands at 4 k-points): 8 s on 16 vCPUs (AMD EPYC).", "r²SCAN+rVV10 single point with independent-particle optics, 2 runs (5 atoms, 120 k-points): 17 s (1 k-point for the optics, 24 empty bands) and 3.3 min (39 empty bands, k·p interpolation between the k-points) on 4 vCPUs (Intel Xeon).", "Together these used 17 vCPU-minutes."]}}